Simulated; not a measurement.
{"formula": "BaCu4SbAs2", "space_group": "P4/mmm", "property": "optical response and colour of a metal", "method": {"name": "r²SCAN", "program": "dft", "known_error": "In our tests on 21 metals, its reflectance near 633 nm missed the measured one by 4 percentage points in the median, but by 19 to 28 in copper, TiN and AuAl₂, and in an earlier test by 38 in VN."}, "notes": ["The spectrum is that of independent particles, without local fields or spin–orbit coupling. The free electrons' damping isn't calculated, but taken as 0.1 eV. The transitions between bands are smeared by 0.1 eV, and their lifetimes, which would smooth peaks and dips, are left out.", "A reflectance is a flat surface's at normal incidence, and the colour is that of its mirror reflection in daylight. They and ε are means over polarisations. The film is free-standing and has that mean ε, and the sunlight is AM1.5G. The sphere is far smaller than the wavelength, and a value for a range is a mean over photon energy. The dip is the lowest clear local minimum from 390 to 750 nm, and its place is only rough.", "r²SCAN puts the filled d bands of Cu too high, so any transitions from them begin too low, in a true metal by some tenths of an eV.", "The lowest plasmon is taken as the first energy at which ε₁ rises through zero with an ε₂ under 2, or under 5 if that zero is sharp. The strongest peak of energy loss can lie far higher. Over 8 eV ε₁ often grazes zero, so the plasmon can be many eV wide, and another zero could have counted. Its energy hasn't been tested against measurement."], "structure": {"cell": {"a": 4.15, "c": 9.286}, "sites": [["Ba", "1a", 0, 0, 0], ["Cu", "4i", 0, 0.5, 0.3233], ["Sb", "1b", 0, 0, 0.5], ["As", "2h", 0.5, 0.5, 0.1938]], "relaxed_in": "r²SCAN", "starting_structure": "a calculated one from the Alexandria database"}, "values": {"unscreened_plasma_energy_of_free_electrons_eV": 4.26, "least_unscreened_plasma_energy_over_polarisations_eV": 3.29, "polarisation_of_plasmon_and_onset": "across c", "lowest_plasmon_eV": 13.18, "interband_onset_eV": null, "reflectance_percent": {"450 nm": 27, "550 nm": 35, "633 nm": 44, "650 nm": 46}, "permittivity_at_633_nm": {"ε1": -1.7, "ε2": 7.1}, "dip_in_reflectance": {"wavelength_nm": 470, "reflectance_percent": 25}, "interband_ε2": {"0.5 eV": 40, "0.75 eV": 28, "1 eV": 22, "1.25 eV": 18, "1.5 eV": 12, "2 eV": 6.7, "3 eV": 7.8, "5 eV": 7.8}, "plasmonic_quality_−ε1/ε2_at_633_nm": 0.24, "colour_CIELAB": {"L*": 66, "a*": 5, "b*": 11, "C*": 12}, "sunlight_absorbed_by_an_opaque_piece_percent": 49, "daylight_through_a_10_nm_film_percent": 54, "width_of_hyperbolic_range_eV": 0.0, "absorption_of_a_small_sphere_in_water_um2_per_um3": {"400 to 700 nm": 21, "700 to 1350 nm": 10}, "mean_interband_ε2_from_800_to_2500_nm": 23}, "ground_state": {"method": "r²SCAN", "program": "dft", "energy_above_hull_meV_per_atom": 36, "magnetic_order": "none"}, "notes_on_the_results": {"notes": ["The free electrons' plasma energy is 4.26 eV (4.7 across c and 3.3 along c). The plasmon is given for light polarised across c, where the crystal conducts best. That polarisation's ε₁ first rises through zero at 1.87 eV, but with an ε₂ of 7.6 that is too damped to count as a plasmon. The lowest zero that is sharp, or has little loss, is the plasmon at 13.18 eV.", "Up to 8 eV, the mean ε₂ of the transitions between bands has a local peak of 14 at 4.1 eV. For light polarised across c, the ε₂ of the transitions between bands is already over 1 at 0.3 eV, the lowest energy that is looked at, so no onset is given. A clear window, in which it stays under 1 just above the plasmon, is looked for only where the plasmon lies under 5 eV.", "At 633 nm, by axis, ε is 0.51 + 7.3i across c and −6.1 + 6.7i along c. Depending on the polarisation, it reflects 35% across c and 61% along c, a contrast of 25 points by the unrounded values.", "Between 0.5 and 5 eV, a small sphere of it in water absorbs with its most prominent peak at 2.41 eV, where its cross-section for each volume is 28 μm² per μm³ and ε is −2.4 + 5.0i for the polarisation that absorbs most. By 5 eV that cross-section has risen further, to 63. The sphere's plasmon needs ε₁ near −3.5 and a small ε₂.", "From 1.87 eV to 2.55 eV, ε₁ is negative for one polarisation and positive for another, and that is the widest of several such stretches. But to count as hyperbolic it has to be larger in size than ε₂ in both, and no such range is 0.05 eV wide. Within that stretch it comes nearest at 2.36 eV, where ε is 3.1 + 5.6i across c and −3.0 + 5.8i along c."]}, "run_times": {"this_property": ["r²SCAN single point with independent-particle optics (8 atoms, 384 k-points, 192-point k-mesh for the optics, 119 bands, k·p interpolation between the k-points): 1.7 min on 4 vCPUs (AMD EPYC)."]}}